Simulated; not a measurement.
{"series": "The coherent twin boundary on (1 1 1) in zinc-blende ZnSe, by normal strain", "what_changes": "the normal strain", "about": "These values are gathered from the members' own records, and the series may have further members that aren't given here. A pair of members is compared in the methods that have both. The methods disagree on it if two put it in opposite orders, each by more than any stated margin, and it's otherwise too close to tell if one is within that margin. Signs are counted likewise. A percentage is null where the mean size is within the margin. Agreement between methods doesn't show that they're right.", "quantities": [{"quantity": "the fault's energy, in mJ/m²", "methods_and_checks": [{"for": ["−3% of normal strain", "+3% of normal strain"], "about": "r²SCAN relaxed a member in the DFT code, with plane waves and PAW, and any other functional is a single point on that structure, scaled to its own volume but for HSE06 and TASK. The strain lies along the normal, with the plane's lattice held. Every functional's energy is at r²SCAN's constant normal stress, and counts the work done against that, which is most of the strain's effect, so their agreement on it says little. Against measured intrinsic, I2 and single Shockley faults in 20 semiconductors, the median error was 10% (6 mJ/m²) in r²SCAN, 11% in HSE06, 18% in PBEsol and 29% in LDA. r²SCAN missed by a factor of 1.7 to 4.6 in ZnO, where it was low, and in GaN, InN, BeO, ZnS and ZnSe, where it was high. Other stackings' energies weren't checked. The effect of strain or of carriers hasn't been checked against measurements."}, {"for": ["none"], "about": "r²SCAN relaxed a member in the DFT code, with plane waves and PAW, and any other functional is a single point on that structure, scaled to its own volume but for HSE06 and TASK. Against measured intrinsic, I2 and single Shockley faults in 20 semiconductors, the median error was 10% (6 mJ/m²) in r²SCAN, 11% in HSE06, 18% in PBEsol and 29% in LDA. r²SCAN missed by a factor of 1.7 to 4.6 in ZnO, where it was low, and in GaN, InN, BeO, ZnS and ZnSe, where it was high. Other stackings' energies weren't checked."}], "members": [{"member": "−3% of normal strain", "r2SCAN": 14.3, "HSE06": 9.9, "PBEsol": 14.2, "LDA": 16.0}, {"member": "none", "r2SCAN": 9.2, "HSE06": 6.4, "PBEsol": 9.5, "LDA": 11.0}, {"member": "+3% of normal strain", "r2SCAN": 6.0, "HSE06": 4.2, "PBEsol": 6.5, "LDA": 7.7}], "agreement": {"margin": 2.0, "all methods": {"on_each_member's_sign": {"agree": 3, "disagree": 0}, "on_each_pair's_order": {"agree": 3, "disagree": 0}}, "HSE06 against r2SCAN": {"on_each_member's_sign": {"agree": 3, "disagree": 0}, "on_each_pair's_order": {"agree": 3, "disagree": 0}, "mean_difference": -3.0, "mean_absolute_difference_as_percent_of_the_mean_size": 30.5, "mean_absolute_difference_in_changes_between_members_as_percent_of_their_mean_size": 31.3}, "PBEsol against r2SCAN": {"on_each_member's_sign": {"agree": 3, "disagree": 0}, "on_each_pair's_order": {"agree": 3, "disagree": 0}, "mean_difference": 0.233, "mean_absolute_difference_as_percent_of_the_mean_size": 3.1, "mean_absolute_difference_in_changes_between_members_as_percent_of_their_mean_size": 7.2}, "LDA against r2SCAN": {"on_each_member's_sign": {"agree": 3, "disagree": 0}, "on_each_pair's_order": {"agree": 3, "disagree": 0}, "mean_difference": 1.73, "mean_absolute_difference_as_percent_of_the_mean_size": 17.6, "mean_absolute_difference_in_changes_between_members_as_percent_of_their_mean_size": 1.2}}}, {"quantity": "the narrowing of the gap in the repeated cell, in eV", "methods_and_checks": [{"for": ["−3% of normal strain", "+3% of normal strain"], "about": "Repeating the fault confines an edge that it doesn't bind, which lessens a narrowing or makes it negative. A lone fault has no such part. r²SCAN relaxed a member in the DFT code, with plane waves and PAW, and any other functional is a single point on that structure, scaled to its own volume but for HSE06 and TASK. Against 12 measured falls of an exciton's energy at stacking faults, HSE06's narrowing had a median error of 23% (0.03 eV). It was within 15% for six of seven faults in 4H-SiC and 78% too large for the (4,1) fault, and 31 to 52% too small in GaN, ZnO and GaAs. Other boundaries' levels weren't checked. Cells half as long again moved five narrowings by 0.02 eV (14%) on average, and more than doubled 3C-SiC's, which is polar. The effect of strain or of carriers hasn't been checked against measurements."}, {"for": ["none"], "about": "Repeating the fault confines an edge that it doesn't bind, which lessens a narrowing or makes it negative. A lone fault has no such part. r²SCAN relaxed a member in the DFT code, with plane waves and PAW, and any other functional is a single point on that structure, scaled to its own volume but for HSE06 and TASK. Against 12 measured falls of an exciton's energy at stacking faults, HSE06's narrowing had a median error of 23% (0.03 eV). It was within 15% for six of seven faults in 4H-SiC and 78% too large for the (4,1) fault, and 31 to 52% too small in GaN, ZnO and GaAs. Other boundaries' levels weren't checked. Cells half as long again moved five narrowings by 0.02 eV (14%) on average, and more than doubled 3C-SiC's, which is polar."}], "members": [{"member": "−3% of normal strain", "HSE06": -0.014, "r2SCAN": -0.015, "TASK": -0.016}, {"member": "none", "HSE06": -0.003, "r2SCAN": -0.003, "TASK": -0.005}, {"member": "+3% of normal strain", "HSE06": -0.002, "r2SCAN": -0.002, "TASK": -0.004}], "agreement": {"margin": 0.01, "all methods": {"on_each_member's_sign": {"agree": 1, "disagree": 0, "too_close_to_tell": 2}, "on_each_pair's_order": {"agree": 2, "disagree": 0, "too_close_to_tell": 1}}, "r2SCAN against HSE06": {"on_each_member's_sign": {"agree": 1, "disagree": 0, "too_close_to_tell": 2}, "on_each_pair's_order": {"agree": 2, "disagree": 0, "too_close_to_tell": 1}, "mean_difference": -0.000333, "mean_absolute_difference_as_percent_of_the_mean_size": null, "mean_absolute_difference_in_changes_between_members_as_percent_of_their_mean_size": null}, "TASK against HSE06": {"on_each_member's_sign": {"agree": 1, "disagree": 0, "too_close_to_tell": 2}, "on_each_pair's_order": {"agree": 2, "disagree": 0, "too_close_to_tell": 1}, "mean_difference": -0.002, "mean_absolute_difference_as_percent_of_the_mean_size": null, "mean_absolute_difference_in_changes_between_members_as_percent_of_their_mean_size": null}}}]}